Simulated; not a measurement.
{"formula": "C6H9O9P3", "space_group": "P-1", "property": "band gap", "method": {"name": "HSE06, without phonons or spin–orbit coupling, but for the values that name the coupling", "program": "dft", "known_error": "In our tests on crystals of molecules or rare-gas atoms, HSE06's gap was 2 to 4.6 eV narrower than our G₀W₀'s and 3.8 narrower than one measured band gap, though 0.3 above one edge of absorption."}, "notes": ["Coordinates of k are in the reciprocal axes of the conventional cell."], "values": {"band_gap_eV": 4.98, "gap_type": "indirect, but nearly direct", "valence_top_at": "Γ", "conduction_bottom_at": "zone-boundary point k = (0, 0.5, 0)", "least_direct_gap_eV": 5.0, "least_direct_gap_at": "zone-boundary point k = (0, 0.5, 0)", "band_gap_with_spin_orbit_eV": 4.98}, "structure": {"cell": {"a": 7.498, "b": 9.263, "c": 9.553, "alpha": 109.53, "beta": 103.07, "gamma": 110.92}, "sites": [["C", "2i", 0.1685, 0.3933, 0.3513], ["C", "2i", 0.1799, 0.3176, 0.4553], ["C", "2i", 0.2403, 0.5718, 0.414], ["C", "2i", 0.2579, 0.4198, 0.6213], ["C", "2i", 0.3226, 0.6753, 0.581], ["C", "2i", 0.3268, 0.5984, 0.6836], ["H", "2i", 0.0756, 0.375, -0.02], ["H", "2i", 0.1245, 0.1786, 0.4057], ["H", "2i", 0.1861, 0.0917, 0.0179], ["H", "2i", 0.192, 0.0577, 0.6239], ["H", "2i", 0.2307, 0.6295, 0.3325], ["H", "2i", 0.322, 0.9441, 0.8623], ["H", "2i", 0.3195, -0.0141, 0.4112], ["H", "2i", 0.3844, 0.6774, 0.8127], ["H", "2i", 0.3979, 0.5641, 0.0707], ["P", "2i", 0.0587, 0.2536, 0.1389], ["P", "2i", 0.2809, 0.3315, 0.761], ["P", "2i", 0.4298, 0.9067, 0.6627], ["O", "2i", 0.0032, 0.3575, 0.054], ["O", "2i", 0.1262, 0.9106, 0.8986], ["O", "2i", 0.129, 0.1337, 0.6683], ["O", "2i", 0.2304, 0.217, 0.0947], ["O", "2i", 0.2358, 0.425, 0.8989], ["O", "2i", 0.2965, 0.9492, 0.5564], ["O", "2i", 0.3413, 0.0169, 0.3226], ["O", "2i", 0.4531, 0.9792, 0.8406], ["O", "2i", 0.4958, 0.6493, 0.1866]], "relaxed_in": "r²SCAN+rVV10", "starting_structure": "a measured one from the Crystallography Open Database"}, "ground_state": {"method": "r²SCAN+rVV10", "program": "dft", "energy_above_hull_meV_per_atom": 86, "band_gap_eV": 4.2, "magnetic_order": "none"}, "notes_on_the_results": {"notes": ["Spin–orbit coupling doesn't change the gap in r²SCAN on this structure, and so is taken not to change HSE06's."]}, "run_times": {"this_property": ["HSE06 single point with band energies (54 atoms, 12 k-points, bands at 6 k-points): 42 s on 16 vCPUs (Intel Xeon).", "r²SCAN single point, 2 runs (54 atoms): 7 s (3×3×3 k-mesh) and 12 s (80 k-points) on 16 vCPUs (AMD EPYC).", "r²SCAN single point with band energies, 2 runs (54 atoms, 3×3×3 k-mesh): 17 s (bands at 92 k-points) and 31 s (bands at 40 k-points) on 16 vCPUs.", "r²SCAN+SOC single point with band energies (54 atoms, 3×3×3 k-mesh, with a search for the band edges over many further k-points): 42 s on 16 vCPUs (Intel Xeon).", "Together these used 40 vCPU-minutes.", "Of these, the runs added for a study of the band edges with spin–orbit coupling (methods run: r²SCAN, r²SCAN+SOC) used 29 vCPU-minutes.", "A calculation may also rest on runs that weren't added for it."]}}